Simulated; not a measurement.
{"material": "amorphous SiO₂/largely crystalline HfO₂ with an oxide layer of 75% Mo and 25% Ba", "family": "dipole layers between amorphous silica and largely crystalline hafnia", "design": {"dopant": "Mo", "codopant": "Ba", "share": 25}, "added_cations_1e14_per_cm2": {"Ba": 1.81, "Mo": 5.44}, "method": "Learned potentials made this structure. NEP89 quenched the two films, and PET-MAD relaxed them, and then, with every mass set to 25 u, melted the middle of the stack at 5000 K, held it at 3200 K for 4.5 ps, cooled it to 1400 K in 9 ps and then to 100 K, and relaxed it. r²SCAN at 500 eV (PAW, Γ point, dipole correction) then relaxed it for up to 12 steps, towards 0.12 eV/Å. Atoms tagged 0 stayed where the potentials put them, and those tagged 2 moved as one body. The undoped stacks' and crystalline oxides' values were calculated beforehand in the DFT code, with the same PAW files. A threshold shift is the vacuum step of a blank, which is the same stack with a layer of HfO₂, less this stack's.", "check_against_measurements": "This method missed its check: for six elements, differences between mean shifts were 0.32 V off, where 0.25 was allowed and predicting no change gives 0.44. That supports a large change's direction, and not its size. The other quantities are unchecked. No measured shift was compared for Ba. No measured shift was compared for Mo.", "limits": "There is no silicon channel, gate metal or fixed charge, and the layer was put at the interface by hand. The potentials have no explicit long-range electrostatics. PET-MAD's energies favour large dipoles more than r²SCAN's do, so it probably exaggerates differences between layers. The slab's free faces can set its gap. The melt's height is fixed by an assumed volume for each oxide, which the added thickness mostly repeats.", "note": "This is one small glass. Its step scatters from glass to glass by 0.6 to 1.2 V, depending on the layer, so only the mean of many is a prediction. A state's shares are as the DFT code divides it among the atoms, and another division would give other shares.", "zero_of_the_shifts": "The blank only adds HfO₂ to HfO₂, which should shift nothing, yet its vacuum step lies 0.26 ± 0.05 V from that of the stack with no layer, for an unknown cause. So the zero of these shifts is unsure by about that much, and those from the blank were mostly more negative than the measured ones.", "threshold_shift_of_all_cells_V": {"mean": -0.727, "standard_error": 0.089, "cells": 125, "mean_from_the_stack_with_no_layer": -0.458}, "r2SCAN": {"vacuum_step_hafnia_less_silica_eV": -0.961, "slab_gap_eV": 1.652, "highest_filled_state_shares": {"Si": 0.04, "O": 0.94, "Hf": 0.0, "Mo": 0.0, "Ba": 0.03}, "lowest_empty_state_shares": {"Si": 0.0, "O": 0.37, "Hf": 0.04, "Mo": 0.58, "Ba": 0.0}, "threshold_shift_V": -0.567, "largest_force_left_eV_per_angstrom": 0.089, "dopants": {"Ba": {"effective_coordination_number": 4.89, "oxygen_bond_angstrom": 2.683, "share_of_its_oxygens_on_Si": 0.33, "share_of_its_oxygens_on_Hf": 0.08}, "Mo": {"effective_coordination_number": 4.21, "oxygen_bond_angstrom": 1.792, "share_of_its_oxygens_on_Si": 0.04, "share_of_its_oxygens_on_Hf": 0.6}}, "Si_O_Si_bridges": 46, "oxygens_on_one_Si": 4, "O_O_bonds": 0}, "structure_from_the_learned_potentials": {"cell_angstrom": [10.5, 10.5, 31.0], "elements": "Si O O O O O O O O O Si O Si O O Si Si Si O O O O Si O O O O O Si O O Si O O O Si Si O O O O O O O O Si O Si O O Si Si Si O Si Si Si Si O O Si O O Si O O O Si O O Si O O O Hf Hf Hf O O Hf Hf O O O O Hf O O O Hf O O Hf O O O Hf O O Hf Hf Hf O Hf O O O O Hf O Hf O O O Hf Hf O O O O Hf O Hf O Hf O O O O Hf O O O O O O O Hf O O O O Hf Hf O Mo Mo O O O O O O O O O O Mo Mo O O O O Ba Ba O Mo Mo O O O O", "tags": "1011111110001011000010010010010011111100010010001011111110001100110001112112111111112222111212121212212112212222211121222121221212221121112112221111111111111111111111111111", "positions_angstrom": [[6.601, 4.304, 11.896], [1.604, 3.578, 8.868], [8.887, 1.515, 10.083], [0.116, 3.292, 11.081], [7.481, 5.614, 12.323], [8.095, 9.577, 9.928], [7.324, 0.451, 11.986], [5.844, 4.581, 10.502], [5.564, 9.364, 10.756], [5.848, 6.997, 9.231], [1.526, 3.075, 7.335], [8.261, 9.441, 5.604], [8.37, 1.646, 11.618], [1.726, 1.472, 7.27], [1.782, 6.722, 12.205], [0.536, 6.86, 11.168], [8.939, 3.014, 6.25], [4.393, 4.19, 7.277], [9.164, 0.213, 7.727], [5.529, 4.785, 6.218], [3.68, 0.658, 10.878], [5.599, 0.946, 6.432], [9.341, 0.075, 6.109], [2.328, 9.81, 12.838], [7.541, 5.536, 7.788], [2.897, 3.779, 6.671], [3.637, 2.674, 14.071], [0.413, 10.182, 5.847], [8.28, 0.438, 9.047], [0.558, 5.639, 10.113], [4.138, 5.215, 8.51], [7.196, 8.347, 6.236], [2.519, 4.337, 11.245], [7.482, 8.25, 12.086], [1.213, 0.119, 10.494], [0.357, 2.646, 12.573], [1.53, 9.254, 9.691], [5.774, 3.983, 13.261], [1.435, 9.415, 8.087], [3.192, 10.084, 6.199], [8.231, 4.339, 5.546], [9.567, 1.6, 12.696], [5.116, 2.912, 7.973], [6.744, 0.899, 8.762], [8.3, 6.701, 10.037], [7.1, 5.345, 6.228], [7.702, 2.66, 7.274], [7.386, 6.855, 8.732], [3.048, 8.769, 10.034], [7.171, 6.848, 5.548], [1.198, 4.166, 10.295], [4.939, 5.776, 9.808], [2.262, 0.45, 11.749], [7.611, 3.07, 11.789], [4.236, 9.885, 10.022], [8.223, 6.892, 11.645], [7.083, 9.55, 11.206], [1.708, 10.411, 6.831], [7.702, 8.119, 7.765], [9.097, 1.572, 5.458], [4.446, 4.122, 14.208], [3.589, 5.31, 13.506], [4.488, 10.1, 8.428], [6.295, 1.896, 7.57], [0.496, 8.152, 10.229], [2.098, 3.987, 15.796], [5.653, 8.899, 6.254], [4.717, 10.113, 6.819], [10.487, 3.394, 6.761], [1.734, 1.819, 12.433], [3.001, 5.668, 12.042], [4.097, 6.343, 11.054], [4.793, 5.943, 25.542], [0.496, 7.286, 19.837], [4.678, 4.087, 17.907], [6.232, 9.446, 24.015], [4.549, 0.798, 17.951], [8.278, 7.998, 20.658], [4.562, 9.223, 17.821], [9.841, 4.162, 21.43], [4.354, 7.651, 21.404], [3.581, 9.44, 21.575], [0.74, 4.133, 19.928], [5.891, 5.944, 21.924], [2.351, 5.945, 25.49], [0.982, 2.445, 24.01], [10.044, 9.445, 25.542], [5.117, 0.696, 23.724], [3.377, 5.876, 21.547], [7.209, 2.775, 19.963], [5.876, 4.532, 19.826], [10.366, 7.695, 23.727], [1.983, 2.458, 20.151], [5.118, 7.694, 23.728], [1.9, 5.978, 17.89], [10.367, 4.196, 23.726], [10.094, 0.807, 21.431], [2.351, 2.446, 25.483], [8.379, 4.385, 19.922], [8.898, 4.194, 25.119], [6.235, 2.445, 24.02], [7.33, 6.099, 20.452], [10.044, 5.945, 25.541], [10.099, 7.58, 21.501], [8.826, 5.912, 21.793], [5.117, 4.194, 23.727], [2.393, 0.693, 23.528], [1.266, 1.387, 15.338], [0.983, 5.946, 24.016], [2.352, 9.449, 25.488], [3.645, 4.193, 25.116], [7.602, 2.448, 25.498], [7.645, 4.191, 23.535], [3.354, 4.147, 19.579], [4.556, 4.218, 21.415], [1.882, 5.889, 20.049], [7.645, 0.7, 23.535], [5.049, 6.208, 17.661], [7.644, 7.695, 23.534], [4.792, 9.444, 25.539], [3.645, 0.693, 25.113], [3.385, 0.968, 19.616], [6.232, 5.944, 24.017], [5.652, 2.449, 18.491], [3.646, 7.693, 25.117], [7.602, 9.448, 25.488], [0.28, 9.445, 21.924], [2.395, 4.197, 23.529], [8.335, 10.464, 20.742], [8.897, 7.694, 25.118], [10.046, 2.444, 25.539], [10.366, 0.694, 23.724], [0.772, 2.496, 21.916], [3.314, 7.37, 19.57], [4.793, 2.442, 25.542], [3.212, 7.462, 16.067], [6.375, 0.679, 16.664], [4.461, 0.676, 21.371], [7.602, 5.946, 25.49], [4.771, 4.218, 15.779], [0.793, 5.869, 21.908], [2.395, 7.695, 23.533], [0.982, 9.445, 24.014], [8.898, 0.694, 25.118], [7.827, 6.65, 18.455], [2.772, 2.109, 15.607], [7.952, 0.355, 17.38], [7.343, 6.616, 15.584], [5.801, 0.25, 19.72], [10.06, 4.402, 16.953], [8.763, 2.404, 21.346], [0.614, 1.069, 19.818], [6.088, 9.558, 21.891], [3.436, 2.475, 21.621], [3.275, 2.523, 17.475], [0.455, 6.417, 15.332], [8.3, 1.703, 18.514], [7.026, 9.376, 20.287], [0.991, 5.234, 16.476], [9.747, 6.888, 12.166], [5.917, 7.776, 20.068], [5.968, 2.479, 21.631], [9.162, 0.11, 16.201], [8.584, 4.24, 14.662], [1.275, 9.017, 14.807], [7.648, 9.374, 18.392], [6.797, 6.089, 17.138], [3.21, 8.043, 17.704], [6.952, 4.34, 17.187], [1.847, 9.073, 17.663], [0.237, 3.726, 13.713], [3.713, 0.627, 16.006]]}, "structure_after_r2SCAN": {"cell_angstrom": [10.5, 10.5, 31.0], "elements": "Si O O O O O O O O O Si O Si O O Si Si Si O O O O Si O O O O O Si O O Si O O O Si Si O O O O O O O O Si O Si O O Si Si Si O Si Si Si Si O O Si O O Si O O O Si O O Si O O O Hf Hf Hf O O Hf Hf O O O O Hf O O O Hf O O Hf O O O Hf O O Hf Hf Hf O Hf O O O O Hf O Hf O O O Hf Hf O O O O Hf O Hf O Hf O O O O Hf O O O O O O O Hf O O O O Hf Hf O Mo Mo O O O O O O O O O O Mo Mo O O O O Ba Ba O Mo Mo O O O O", "tags": "1011111110001011000010010010010011111100010010001011111110001100110001112112111111112222111212121212212112212222211121222121221212221121112112221111111111111111111111111111", "positions_angstrom": [[6.644, 4.297, 11.837], [1.604, 3.578, 8.868], [8.929, 1.506, 10.07], [0.103, 3.467, 11.076], [7.516, 5.601, 12.296], [8.102, 9.578, 9.924], [7.437, 0.438, 12.021], [5.879, 4.579, 10.453], [5.592, 9.409, 10.791], [5.848, 6.997, 9.231], [1.526, 3.075, 7.335], [8.261, 9.441, 5.604], [8.439, 1.658, 11.609], [1.726, 1.472, 7.27], [1.828, 6.801, 12.17], [0.574, 6.931, 11.146], [8.939, 3.014, 6.25], [4.393, 4.19, 7.277], [9.164, 0.213, 7.727], [5.529, 4.785, 6.218], [3.75, 0.744, 10.816], [5.599, 0.946, 6.432], [9.341, 0.075, 6.109], [2.39, 9.956, 12.777], [7.541, 5.536, 7.788], [2.897, 3.779, 6.671], [3.638, 2.746, 14.05], [0.413, 10.182, 5.847], [8.28, 0.438, 9.047], [0.659, 5.765, 10.026], [4.138, 5.215, 8.51], [7.196, 8.347, 6.236], [2.539, 4.413, 11.21], [7.52, 8.239, 12.078], [1.276, 0.234, 10.424], [0.436, 2.758, 12.524], [1.552, 9.322, 9.695], [5.791, 3.978, 13.177], [1.435, 9.415, 8.087], [3.192, 10.084, 6.199], [8.231, 4.339, 5.546], [9.65, 1.709, 12.673], [5.116, 2.912, 7.973], [6.744, 0.899, 8.762], [8.317, 6.7, 10.022], [7.1, 5.345, 6.228], [7.702, 2.66, 7.274], [7.386, 6.855, 8.732], [3.062, 8.826, 10.067], [7.171, 6.848, 5.548], [1.222, 4.264, 10.254], [4.952, 5.772, 9.795], [2.329, 0.572, 11.67], [7.65, 3.066, 11.741], [4.274, 9.92, 10.026], [8.256, 6.883, 11.629], [7.123, 9.557, 11.223], [1.708, 10.411, 6.831], [7.702, 8.119, 7.765], [9.097, 1.572, 5.458], [4.492, 4.158, 14.128], [3.618, 5.359, 13.484], [4.488, 10.1, 8.428], [6.295, 1.896, 7.57], [0.488, 8.281, 10.299], [2.189, 4.005, 15.901], [5.653, 8.899, 6.254], [4.717, 10.113, 6.819], [10.487, 3.394, 6.761], [1.809, 1.96, 12.305], [3.028, 5.731, 12.023], [4.152, 6.373, 11.052], [5.48, 6.07, 25.308], [1.053, 7.417, 19.638], [5.121, 4.223, 17.756], [6.918, 9.573, 23.782], [5.019, 0.898, 17.822], [8.878, 8.104, 20.392], [5.066, 9.343, 17.68], [10.426, 4.256, 21.179], [4.97, 7.756, 21.213], [4.296, 9.56, 21.479], [1.313, 4.266, 19.686], [6.523, 6.077, 21.702], [3.038, 6.072, 25.257], [1.668, 2.572, 23.776], [10.73, 9.572, 25.308], [5.804, 0.823, 23.49], [3.984, 5.998, 21.393], [7.764, 2.869, 19.709], [6.442, 4.644, 19.621], [11.052, 7.822, 23.494], [2.601, 2.577, 19.854], [5.805, 7.821, 23.495], [2.384, 6.182, 17.717], [11.054, 4.323, 23.492], [10.728, 0.92, 21.172], [3.038, 2.572, 25.25], [8.942, 4.478, 19.682], [9.584, 4.32, 24.885], [6.921, 2.572, 23.786], [7.926, 6.206, 20.205], [10.73, 6.071, 25.308], [10.672, 7.713, 21.297], [9.427, 6.014, 21.537], [5.804, 4.32, 23.494], [3.08, 0.819, 23.294], [1.493, 1.413, 15.505], [1.669, 6.072, 23.782], [3.038, 9.575, 25.255], [4.332, 4.319, 24.882], [8.289, 2.574, 25.264], [8.332, 4.317, 23.301], [3.907, 4.361, 19.427], [5.151, 4.352, 21.246], [2.459, 6.03, 19.89], [8.332, 0.827, 23.301], [5.449, 6.362, 17.489], [8.331, 7.821, 23.3], [5.479, 9.571, 25.306], [4.332, 0.82, 24.88], [3.937, 0.967, 19.512], [6.918, 6.07, 23.784], [6.102, 2.581, 18.284], [4.333, 7.82, 24.884], [8.288, 9.575, 25.255], [0.906, 9.569, 21.696], [3.082, 4.323, 23.296], [9.016, 10.561, 20.384], [9.583, 7.821, 24.884], [10.732, 2.57, 25.305], [11.052, 0.821, 23.49], [1.395, 2.614, 21.669], [3.859, 7.529, 19.431], [5.479, 2.569, 25.308], [3.666, 7.701, 15.888], [6.767, 0.78, 16.432], [5.1, 0.817, 21.206], [8.289, 6.073, 25.257], [4.877, 4.251, 15.686], [1.396, 6.002, 21.694], [3.081, 7.821, 23.3], [1.669, 9.572, 23.78], [9.584, 0.821, 24.885], [8.317, 6.746, 18.194], [2.972, 2.204, 15.688], [8.358, 0.437, 17.095], [7.688, 6.787, 15.365], [6.413, 0.424, 19.525], [10.221, 4.914, 16.893], [9.367, 2.495, 21.049], [1.2, 1.221, 19.54], [6.825, 9.733, 21.674], [4.053, 2.621, 21.362], [3.58, 2.626, 17.549], [0.987, 6.594, 15.161], [8.767, 1.828, 18.16], [7.641, 9.498, 20.048], [1.28, 5.464, 16.424], [9.783, 6.845, 12.134], [6.506, 7.917, 19.853], [6.596, 2.598, 21.434], [9.492, 0.17, 15.842], [8.724, 4.238, 14.571], [1.524, 9.196, 14.848], [8.123, 9.453, 18.107], [7.185, 6.274, 16.933], [3.685, 8.192, 17.548], [7.259, 4.506, 16.903], [2.322, 9.222, 17.574], [0.394, 3.788, 13.711], [4.042, 0.784, 15.969]]}, "run_times": ["melt and quench of 2 cells with the learned potential PET-MAD, 64 runs (172 atoms): 2,215 to 5,011 s each on 4 vCPUs (AMD EPYC, Intel Xeon).", "r²SCAN relaxation, 128 runs (172 atoms): 112 to 2,247 s each on 16 vCPUs (AMD EPYC, Intel Xeon).", "HSE06 single point, 4 runs (172 atoms): 556 to 752 s each on 16 vCPUs (AMD EPYC, Intel Xeon)."]}